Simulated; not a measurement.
{"material": "amorphous SiO₂/largely crystalline HfO₂ with an oxide layer of 75% Sc and 25% Sm", "family": "dipole layers between amorphous silica and largely crystalline hafnia", "design": {"dopant": "Sm", "codopant": "Sc", "share": 75}, "added_cations_1e14_per_cm2": {"Sc": 5.44, "Sm": 1.81}, "method": "Learned potentials made this structure. NEP89 quenched the two films, and PET-MAD relaxed them, and then, with every mass set to 25 u, melted the middle of the stack at 5000 K, held it at 3200 K for 4.5 ps, cooled it to 1400 K in 9 ps and then to 100 K, and relaxed it. r²SCAN in our DFT code at 500 eV (PAW, Γ point, dipole correction) then relaxed it for up to 12 steps, towards 0.12 eV/Å. Atoms tagged 0 stayed where the potentials put them, and those tagged 2 moved as one body. The undoped stacks' and crystalline oxides' values were calculated beforehand in our DFT code, with the same PAW files. A threshold shift is the vacuum step of a blank, which is the same stack with a layer of HfO₂, less this stack's. The learned potential is poor for open 4f shells, so it melted Y in place of Sm, and only the DFT relaxation tells the two apart. There Sm is trivalent, with its 4f electrons held in the core, so their levels are left out of the gap.", "check_against_measurements": "This method missed its check: for six elements, differences between mean shifts were 0.32 V off, where 0.25 was allowed and predicting no change gives 0.44. That supports a large change's direction, and not its size. The other quantities are unchecked. Measured with Sc alone, in other stacks: −0.05 V for a whole film of its oxide, with fixed charge taken out (Adachi et al., ECS Transactions 11(4), 157, 2007). No measured shift was compared for Sm.", "limits": "There is no silicon channel, gate metal or fixed charge, and the layer was put at the interface by hand. The potentials have no explicit long-range electrostatics. PET-MAD's energies favour large dipoles more than r²SCAN's do, so it probably exaggerates differences between layers. The slab's free faces can set its gap. The melt's height is fixed by an assumed volume for each oxide, which the added thickness mostly repeats.", "note": "This is one small glass. Its step scatters from glass to glass by 0.6 to 1.2 V, depending on the layer, so only the mean of many is a prediction. A state's shares are as our DFT code divides it among the atoms, and another division would give other shares.", "caution": "Some of these results are doubtful; see the notes after them.", "zero_of_the_shifts": "The blank only adds HfO₂ to HfO₂, which should shift nothing, yet its vacuum step lies 0.26 ± 0.05 V from that of the stack with no layer, for an unknown cause. So the zero of these shifts is unsure by about that much, and those from the blank were mostly more negative than the measured ones. This layer's mean shift is negative from the blank and positive from the stack with no layer, so the calculation doesn't show which way it moves a threshold.", "threshold_shift_of_all_cells_V": {"mean": -0.193, "standard_error": 0.064, "cells": 128, "mean_from_the_stack_with_no_layer": 0.072}, "r2SCAN": {"vacuum_step_hafnia_less_silica_eV": -0.977, "slab_gap_eV": 4.488, "highest_filled_state_shares": {"Si": 0.0, "O": 0.95, "Hf": 0.04, "Sc": 0.01, "Sm": 0.0}, "lowest_empty_state_shares": {"Si": 0.0, "O": 0.39, "Hf": 0.6, "Sc": 0.01, "Sm": 0.0}, "threshold_shift_V": -0.888, "largest_force_left_eV_per_angstrom": 0.084, "dopants": {"Sc": {"effective_coordination_number": 4.86, "oxygen_bond_angstrom": 2.081, "share_of_its_oxygens_on_Si": 0.43, "share_of_its_oxygens_on_Hf": 0.57}, "Sm": {"effective_coordination_number": 6.24, "oxygen_bond_angstrom": 2.339, "share_of_its_oxygens_on_Si": 0.36, "share_of_its_oxygens_on_Hf": 0.57}}, "Si_O_Si_bridges": 42, "oxygens_on_one_Si": 13, "O_O_bonds": 0}, "structure_from_the_learned_potentials": {"cell_angstrom": [10.5, 10.5, 29.0], "elements": "Si O O O O Si O Si O O O O O O O O Si O O O O Si Si O Si Si Si Si O O O O O O O O O Si O O O Si Si O O O Si O Si Si Si Si O O Si O O O O O O O Si Si O O Si Si O Si O O O O O O O Hf O O O O O O Hf Hf Hf Hf Hf Hf Hf O O Hf Hf Hf Hf Hf Hf Hf Hf Hf Hf O O O O O Hf O O O Hf O O Hf O O O O O O O O O O O O O Hf O O Hf O O O O O Hf O O O O O O O Sc O O O Sm Sc Sc Sc O O O O O O O Sc Sc Sm", "tags": "00000110011001011111111110001000100000011011111001110100100101001111111022111212111212111222212111111221221221112122111222122212221122221112211211111111111111111111", "positions_angstrom": [[9.438, 1.567, 7.488], [3.667, 6.087, 7.647], [10.252, 8.343, 5.867], [7.912, 2.169, 7.641], [0.241, 3.894, 8.769], [10.354, 0.303, 13.014], [6.563, 3.707, 13.876], [0.986, 3.529, 7.396], [6.335, 0.138, 7.402], [4.916, 7.254, 11.932], [4.184, 2.017, 11.506], [3.45, 8.221, 9.171], [4.907, 9.695, 5.51], [1.786, 2.243, 10.427], [9.073, 8.654, 8.367], [3.331, 4.508, 10.952], [0.108, 7.965, 12.115], [5.998, 0.241, 11.828], [1.57, 6.18, 9.682], [3.993, 3.359, 14.43], [9.253, 1.2, 13.786], [6.112, 6.746, 10.973], [7.165, 4.05, 12.392], [1.339, 0.411, 13.543], [0.237, 5.316, 9.612], [6.342, 1.71, 7.758], [2.511, 9.424, 8.581], [1.383, 8.343, 6.071], [9.991, 9.129, 13.125], [2.467, 2.821, 7.518], [5.47, 8.047, 7.451], [5.261, 2.635, 6.941], [0.586, 4.713, 13.859], [9.355, 0.16, 6.707], [1.267, 4.969, 6.722], [10.402, 2.577, 6.632], [9.43, 6.233, 9.107], [3.481, 10.419, 5.922], [10.253, 1.352, 8.882], [1.759, 10.268, 9.715], [5.288, 6.381, 9.593], [2.72, 5.62, 6.401], [5.367, 3.969, 15.048], [0.014, 4.771, 11.156], [5.869, 1.664, 9.374], [2.206, 3.07, 12.838], [2.868, 3.052, 11.317], [7.583, 8.795, 6.122], [6.082, 9.27, 6.587], [5.723, 1.65, 10.991], [2.363, 4.176, 14.118], [8.899, 7.667, 9.634], [2.229, 6.995, 5.637], [10.363, 0.646, 11.402], [9.071, 9.065, 6.778], [2.196, 9.582, 5.352], [5.563, 8.274, 16.098], [1.453, 8.596, 7.677], [3.56, 4.339, 5.734], [7.426, 7.588, 10.392], [3.37, 10.364, 7.563], [9.961, 8.271, 10.684], [4.518, 7.212, 8.46], [3.714, 2.834, 6.421], [6.585, 0.724, 14.395], [9.713, 6.669, 12.76], [5.992, 10.096, 13.35], [10.066, 5.034, 12.659], [2.967, 5.639, 13.74], [0.762, 1.014, 10.111], [6.801, 2.761, 11.504], [3.457, 1.497, 5.491], [0.382, 9.878, 21.621], [3.887, 2.104, 21.83], [4.086, 6.279, 18.3], [8.977, 0.665, 19.333], [5.835, 0.755, 19.576], [7.386, 0.631, 23.21], [5.486, 3.672, 19.886], [7.381, 9.877, 21.623], [3.834, 3.482, 17.78], [6.962, 6.142, 18.254], [0.471, 3.524, 17.829], [5.633, 7.038, 23.641], [5.626, 7.528, 18.045], [3.885, 0.63, 23.209], [9.298, 2.24, 18.064], [7.423, 9.984, 19.598], [2.17, 7.385, 18.013], [2.134, 8.469, 22.106], [9.134, 3.222, 22.126], [9.132, 4.596, 23.595], [2.135, 1.781, 23.645], [7.05, 9.824, 16.03], [5.634, 8.468, 22.106], [0.267, 9.922, 19.43], [7.981, 2.194, 14.991], [5.491, 2.209, 18.058], [2.173, 2.238, 17.408], [3.7, 4.653, 19.493], [4.026, 10.109, 19.595], [7.383, 5.888, 23.22], [3.883, 5.888, 23.22], [5.633, 8.607, 19.928], [9.133, 7.037, 23.641], [5.632, 9.842, 23.573], [7.31, 8.908, 17.921], [2.132, 4.596, 23.594], [5.635, 3.22, 22.126], [5.464, 0.379, 16.949], [2.886, 7.762, 15.987], [0.666, 1.016, 18.171], [0.383, 5.887, 23.219], [1.652, 7.656, 12.13], [3.882, 4.628, 21.64], [0.385, 0.631, 23.209], [9.126, 8.718, 19.986], [7.386, 2.937, 18.331], [9.259, 5.849, 19.334], [0.383, 4.629, 21.639], [5.633, 4.596, 23.594], [7.384, 4.63, 21.64], [3.797, 8.874, 18.054], [0.384, 2.106, 21.83], [9.137, 9.841, 23.574], [2.132, 7.037, 23.639], [3.419, 1.206, 18.68], [3.884, 7.352, 21.824], [0.383, 7.351, 21.822], [9.134, 8.467, 22.106], [2.142, 9.073, 19.959], [9.332, 3.354, 19.919], [2.136, 3.22, 22.126], [9.135, 1.78, 23.648], [7.383, 7.351, 21.823], [7.386, 2.106, 21.831], [2.04, 6.083, 19.658], [6.057, 2.961, 16.11], [0.434, 4.82, 19.455], [5.637, 1.78, 23.648], [2.135, 9.843, 23.574], [2.123, 3.47, 19.975], [9.14, 6.224, 15.611], [3.879, 9.876, 21.621], [6.934, 8.837, 13.785], [1.834, 3.616, 15.591], [2.947, 6.467, 11.14], [8.721, 4.14, 12.869], [0.488, 8.582, 17.991], [2.816, 0.913, 16.013], [3.18, 1.243, 13.902], [0.055, 4.738, 15.995], [8.644, 7.686, 14.361], [7.569, 4.617, 19.491], [8.775, 8.826, 15.86], [6.765, 5.413, 11.672], [4.461, 9.872, 13.948], [5.253, 5.532, 15.337], [9.155, 3.299, 16.113], [0.731, 6.036, 17.436], [8.182, 0.984, 16.582], [3.906, 9.673, 16.217], [4.138, 6.984, 14.631], [9.129, 7.293, 17.644]]}, "structure_after_r2SCAN": {"cell_angstrom": [10.5, 10.5, 29.0], "elements": "Si O O O O Si O Si O O O O O O O O Si O O O O Si Si O Si Si Si Si O O O O O O O O O Si O O O Si Si O O O Si O Si Si Si Si O O Si O O O O O O O Si Si O O Si Si O Si O O O O O O O Hf O O O O O O Hf Hf Hf Hf Hf Hf Hf O O Hf Hf Hf Hf Hf Hf Hf Hf Hf Hf O O O O O Hf O O O Hf O O Hf O O O O O O O O O O O O O Hf O O Hf O O O O O Hf O O O O O O O Sc O O O Sm Sc Sc Sc O O O O O O O Sc Sc Sm", "tags": "00000110011001011111111110001000100000011011111001110100100101001111111022111212111212111222212111111221221221112122111222122212221122221112211211111111111111111111", "positions_angstrom": [[9.438, 1.567, 7.488], [3.667, 6.087, 7.647], [10.252, 8.343, 5.867], [7.912, 2.169, 7.641], [0.241, 3.894, 8.769], [10.404, 0.356, 12.966], [6.64, 3.755, 13.718], [0.986, 3.529, 7.396], [6.335, 0.138, 7.402], [5.016, 7.276, 11.988], [4.273, 2.102, 11.43], [3.45, 8.221, 9.171], [4.907, 9.695, 5.51], [1.86, 2.24, 10.34], [9.073, 8.654, 8.367], [3.406, 4.53, 10.736], [0.196, 8.039, 12.03], [6.061, 0.282, 11.697], [1.578, 6.215, 9.673], [4.103, 3.521, 14.239], [9.278, 1.244, 13.691], [6.168, 6.795, 10.96], [7.28, 4.087, 12.265], [1.378, 0.487, 13.515], [0.26, 5.334, 9.58], [6.342, 1.71, 7.758], [2.511, 9.424, 8.581], [1.383, 8.343, 6.071], [10.077, 9.184, 13.048], [2.467, 2.821, 7.518], [5.47, 8.047, 7.451], [5.261, 2.635, 6.941], [0.723, 4.844, 13.735], [9.355, 0.16, 6.707], [1.267, 4.969, 6.722], [10.402, 2.577, 6.632], [9.43, 6.233, 9.107], [3.481, 10.419, 5.922], [10.253, 1.352, 8.882], [1.772, 10.267, 9.715], [5.301, 6.431, 9.614], [2.72, 5.62, 6.401], [5.473, 4.113, 14.872], [0.085, 4.75, 11.103], [5.864, 1.699, 9.328], [2.279, 3.182, 12.69], [2.937, 3.102, 11.177], [7.583, 8.795, 6.122], [6.082, 9.27, 6.587], [5.797, 1.708, 10.929], [2.504, 4.307, 13.938], [8.931, 7.681, 9.629], [2.229, 6.995, 5.637], [10.402, 0.704, 11.366], [9.071, 9.065, 6.778], [2.196, 9.582, 5.352], [5.734, 8.404, 15.923], [1.453, 8.596, 7.677], [3.56, 4.339, 5.734], [7.46, 7.65, 10.382], [3.37, 10.364, 7.563], [10.019, 8.331, 10.616], [4.518, 7.212, 8.46], [3.714, 2.834, 6.421], [6.625, 0.806, 14.241], [9.796, 6.726, 12.624], [6.093, 10.133, 13.213], [10.147, 5.101, 12.582], [3.088, 5.752, 13.418], [0.799, 1.035, 10.077], [6.928, 2.791, 11.382], [3.457, 1.497, 5.491], [0.586, 10.062, 21.414], [4.09, 2.288, 21.622], [4.271, 6.416, 18.072], [9.171, 0.817, 19.134], [6.038, 0.919, 19.394], [7.589, 0.816, 23.003], [5.676, 3.836, 19.69], [7.585, 10.062, 21.416], [4.015, 3.652, 17.58], [7.125, 6.3, 18.092], [0.629, 3.679, 17.633], [5.837, 7.223, 23.434], [5.797, 7.68, 17.863], [4.088, 0.814, 23.001], [9.468, 2.393, 17.89], [7.616, 10.158, 19.402], [2.364, 7.492, 17.762], [2.337, 8.653, 21.898], [9.338, 3.406, 21.918], [9.336, 4.78, 23.387], [2.339, 1.966, 23.438], [7.192, 9.96, 15.879], [5.838, 8.653, 21.898], [0.484, 10.081, 19.233], [8.064, 2.325, 14.861], [5.657, 2.36, 17.892], [2.348, 2.401, 17.259], [3.892, 4.815, 19.286], [4.221, 10.264, 19.386], [7.587, 6.072, 23.013], [4.087, 6.073, 23.012], [5.82, 8.77, 19.729], [9.337, 7.222, 23.433], [5.836, 10.027, 23.365], [7.47, 9.067, 17.74], [2.335, 4.78, 23.387], [5.839, 3.405, 21.919], [5.589, 0.492, 16.812], [3.075, 7.867, 15.741], [0.852, 1.179, 17.994], [0.587, 6.072, 23.011], [1.743, 7.777, 12.052], [4.085, 4.813, 21.433], [0.588, 0.816, 23.001], [9.334, 8.881, 19.763], [7.562, 3.1, 18.135], [9.439, 5.978, 19.196], [0.586, 4.814, 21.432], [5.837, 4.781, 23.387], [7.588, 4.814, 21.432], [3.949, 8.996, 17.866], [0.588, 2.291, 21.623], [9.34, 10.025, 23.366], [2.336, 7.222, 23.432], [3.608, 1.396, 18.542], [4.088, 7.536, 21.616], [0.586, 7.536, 21.615], [9.338, 8.652, 21.898], [2.346, 9.272, 19.789], [9.523, 3.498, 19.721], [2.339, 3.405, 21.918], [9.338, 1.965, 23.44], [7.587, 7.536, 21.615], [7.59, 2.29, 21.624], [2.233, 6.245, 19.446], [6.161, 3.113, 15.948], [0.624, 4.976, 19.262], [5.84, 1.965, 23.44], [2.339, 10.027, 23.366], [2.311, 3.633, 19.755], [9.272, 6.318, 15.432], [4.083, 10.061, 21.413], [7.064, 8.893, 13.576], [2.008, 3.784, 15.436], [2.974, 6.446, 11.16], [8.812, 4.194, 12.81], [0.749, 8.764, 17.785], [2.987, 1.044, 15.897], [3.305, 1.311, 13.735], [0.2, 4.861, 15.832], [8.737, 7.774, 14.206], [7.744, 4.768, 19.303], [8.908, 8.974, 15.65], [6.852, 5.441, 11.56], [4.569, 9.82, 13.791], [5.397, 5.692, 15.065], [9.313, 3.396, 15.906], [0.897, 6.18, 17.245], [8.273, 1.124, 16.444], [4.051, 9.767, 16.038], [4.319, 7.166, 14.305], [9.309, 7.471, 17.496]]}, "notes_on_the_results": {"known_limit": "Where our DFT code holds a lanthanide's 4f shell in the core, it uses pslibrary's PAW files with an added f projector. That projector was set by agreement with VASP, so a repeat in VASP isn't wholly independent. "}, "run_times": ["melt and quench of 2 cells with the learned potential PET-MAD, 64 runs (164 atoms): 2,531 to 5,647 s each on 4 vCPUs (AMD EPYC, Intel Xeon).", "r²SCAN relaxation in our DFT code, 128 runs (164 atoms): 131 to 772 s each on 16 vCPUs (AMD EPYC, Intel Xeon).", "HSE06 single point in our DFT code, 4 runs (164 atoms): 539 to 1,003 s each on 16 vCPUs (AMD EPYC, Intel Xeon)."]}